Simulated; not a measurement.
{"step": "H in a bond of the channel → H on the interface's O, in a cell of charge +1", "site": "one of the stack's own O atoms", "place": "0.6 Å into the amorphous SiO₂ from interface 2, Si(110) under SiO₂", "stack": "SiO₂ on Si(110)", "series": ["a proton that crosses the interface in a stack of SiO₂ on Si(110)"], "model": "The clean cell has 231 atoms and is 10.9 × 11.5 Å in the plane. It repeats 19 Å of Si and 12 Å of amorphous SiO₂, with no vacuum. In the plane the Si has r²SCAN's lattice constant (a = 5.444 Å). The film is one small, fully bonded network of about 2.3 g/cm³, which stands in for the glass. The channel's atoms with one, two and three bonds to O number 10, 1 and 0 at interface 1, and 10, 0 and 0 at interface 2. The cell is one of 48 networks that were annealed by switching bonds under a model of springs, with six H atoms on chosen sorts of site. The learned potential PET-MAD relaxed the lowest, and r²SCAN chose among eight for a low energy, a clean gap, a small field in the channel and a usual density. The cell was aged until 47 anneals and pushes with PET-MAD proposed nothing that r²SCAN put 0.01 eV lower. r²SCAN then relaxed its atoms and its period. A real interface has many local structures, and this is only one.", "method": "Plane-wave PAW DFT in our DFT code, with waves that fade out about a cutoff of 510 eV and end at 561, the one k-point (¼, ¼, ¼) and 0.01 eV of Gaussian smearing. A model of springs sketched routes for this step, with its possible partners and the sides from which they meet. A learned potential followed those, and proposed 3 routes. The meta-GGA r²SCAN took a single point at each one's top, and relaxed the ends of each, with all atoms free in a fixed lattice. It ran a climbing-image nudged elastic band of five inner images on 2 of them, and the one with about the lowest top is given, with a preference for the named bonds and for low ends. The screened hybrid HSE06 then relaxed that route's ends and band again. The values in the double range-separated hybrid HISS are single points on HSE06's structures. A charge's periodic images are removed by this study's own solution of Komsa and Pasquarello's model for layered dielectrics. A band edge is the bulk's in the same functional, lined up by the potential in its layer. Every functional's start, top and end were solved with a search for lower electronic states. This is one step at one site of one model, and another mechanism can be lower. The energies have no vibrations, tunnelling or temperature.", "known_errors": "Against 10 measured activation energies of H₂'s reaction with dangling bonds and of the H's loss, with zero-point terms, HSE06 was 0.35 eV off on average (16% of their size). That missed our marks, but beat predicting no change between like cases. The others' mean misses were: HISS 0.36 eV (17%), r²SCAN 0.39 eV (18%). At the Si and Ge of a channel, its barriers counted from H₂ in the gas were on average 0.33 eV too low (21%), and its energies to free an H atom 0.48 eV too high (18%). Some of the measured barriers count from H₂ dissolved in the oxide, which could move that first error by 0.1 eV (6%) either way. Those are all in Si, SiGe, SiC or SiO₂, and no other material's, passivant's or step's energy was checked. In 162 cases drawn at random, a wider search from another seed found a top over 0.1 eV lower in r²SCAN for 11, by up to 1.05 eV (65% of its barrier). In 124 cases, VASP's r²SCAN barrier on the same structures differed by 0.01 eV on average (0.9%).", "notes": ["In HSE06 and r²SCAN an atom over 5 Å away moves by over 0.4 Å between the ends, so the energies may include a change in the stack itself."], "conventions": "The reaction energy is the end's less the start's. Each is this route's own local minimum, with the reactants or the products side by side, and their lowest form can lie well under it. Atoms keep their numbers in the clean stack, but for added ones and the site's own H, which follow those, and z runs across the layers. Each near atom is given in one periodic image, so a bond may cross the cell's edge. An IAO charge is an atom's charge in our DFT code's intrinsic atomic orbitals. This thin cell's gap is wider than the bulk's, so it can hold a carrier on atoms that it would leave in a thick layer.", "bonds_in_HSE06": {"broken": ["Si6–H232", "Si11–H232"], "formed": ["Si6–Si11", "O188–H232"]}, "barrier_eV": {"HSE06": 1.36, "HISS": 1.55, "r²SCAN": 1.36}, "reverse_barrier_eV": {"HSE06": 1.28, "HISS": 1.43, "r²SCAN": 1.14}, "reaction_energy_eV": {"HSE06": 0.08, "HISS": 0.12, "r²SCAN": 0.21}, "agreement_of_the_functionals": {"spread_of_the_barrier": "0.19 eV, or 14% of HSE06's barrier", "all_give_the_reaction_energy_one_sign": true}, "paths": {"HSE06": {"distance_along_it_angstrom": [0.0, 0.71, 1.42, 2.17, 2.83, 3.56, 4.3], "uncorrected_energy_eV": [0.0, -0.01, 0.04, 0.41, 1.36, 0.25, 0.06], "lengths_angstrom": {"Si6–Si11": [3.04, 3.05, 3.03, 2.75, 2.46, 2.34, 2.32], "Si6–H232": [1.57, 1.57, 1.57, 1.54, 1.81, 2.49, 2.81], "Si11–H232": [1.59, 1.58, 1.58, 1.65, 1.74, 2.19, 2.37], "O188–H232": [2.51, 2.5, 2.36, 1.98, 1.33, 0.98, 0.99]}}, "r²SCAN": {"distance_along_it_angstrom": [0.0, 0.68, 1.51, 2.25, 2.88, 3.5, 4.19], "uncorrected_energy_eV": [0.0, 0.03, 0.39, 1.35, 0.46, 0.22, 0.19], "lengths_angstrom": {"Si6–Si11": [3.04, 3.05, 2.74, 2.43, 2.35, 2.32, 2.32], "Si6–H232": [1.57, 1.57, 1.54, 1.82, 2.42, 2.83, 2.83], "Si11–H232": [1.59, 1.59, 1.65, 1.78, 2.16, 2.36, 2.37], "O188–H232": [2.51, 2.4, 2.04, 1.33, 0.98, 0.99, 0.99]}}}, "hydrogen's_vibrations_in_r²SCAN": {"moving_atoms_with_all_others_held": ["H232"], "harmonic_modes_per_cm": {"start": [436, 871, 2141], "top": ["1263i", 784, 1336], "end": [631, 1276, 3132]}, "zero_point_energy_to_add_eV": {"barrier": {"H": -0.082, "D": -0.058}, "reverse_barrier": {"H": -0.181, "D": -0.128}, "reaction_energy": {"H": 0.099, "D": 0.07}}}, "rates": {"about": "Estimates as (kT/h) exp(−barrier/kT), with any zero-point term above, and with no entropy or tunnelling. They are for atoms that already lie as at that end, so the supply of a reactant isn't in them. A barrier under 0.15 eV has none, nor has a path with no top between its ends, or an end that is held or that lies over a dip. The isotope ratio is from the harmonic partition functions of the modes above. An error of 0.1 eV is a factor of 18 at 125 °C, and of 6 at 400 °C.", "forward at 125 °C": {"log10_per_second": {"HSE06": -3.3, "HISS": -5.7, "r²SCAN": -3.3}, "spread_in_decades": 2.4, "rate_over_that_with_D_for_every_moving_H": 2.3}, "forward at 400 °C": {"log10_per_second": {"HSE06": 3.6, "HISS": 2.2, "r²SCAN": 3.6}, "spread_in_decades": 1.4, "rate_over_that_with_D_for_every_moving_H": 1.8}, "reverse at 125 °C": {"log10_per_second": {"HSE06": -1.0, "HISS": -2.9, "r²SCAN": 0.8}, "spread_in_decades": 3.7, "rate_over_that_with_D_for_every_moving_H": 4.8}, "reverse at 400 °C": {"log10_per_second": {"HSE06": 4.9, "HISS": 3.8, "r²SCAN": 6.0}, "spread_in_decades": 2.2, "rate_over_that_with_D_for_every_moving_H": 2.6}}, "electrons_in_HSE06": {"gap of Si, eV": 1.13, "start": {"iao_charges": {"H232": -0.16, "Si6": 0.75, "Si11": 0.78, "O188": -0.89}}, "top": {"iao_charges": {"H232": 0.26, "Si6": 0.46, "Si11": 0.52, "O188": -0.83}, "localised orbitals over the valence edge of Si": [{"eV": 1.09, "spin": "both", "filling": 0.0, "largest_shares": {"Si11": 0.15, "H232": 0.12, "Si6": 0.07, "Si5": 0.06}}]}, "end": {"iao_charges": {"H232": 0.42, "Si6": 0.5, "Si11": 0.35, "O188": -0.73}}}, "ends_in_HSE06": {"start": [{"atom": "H232", "bonds_angstrom": {"Si6": 1.568, "Si11": 1.586}, "bond_angles_degrees": [149.0]}, {"atom": "Si6", "bonds_angstrom": {"H232": 1.568, "O219": 1.636, "Si15": 2.285, "Si5": 2.333}, "bond_angles_degrees": [91.1, 104.4, 104.5, 112.9, 117.1, 121.4]}, {"atom": "Si11", "bonds_angstrom": {"H232": 1.586, "O188": 1.608, "Si22": 2.318, "Si12": 2.332}, "bond_angles_degrees": [93.6, 95.9, 103.5, 116.3, 118.3, 120.1]}, {"atom": "O188", "bonds_angstrom": {"Si11": 1.608, "Si143": 1.632}, "bond_angles_degrees": [150.7]}], "end": [{"atom": "H232", "bonds_angstrom": {"O188": 0.991}}, {"atom": "Si6", "bonds_angstrom": {"O219": 1.664, "Si15": 2.284, "Si11": 2.322, "Si5": 2.35}, "bond_angles_degrees": [103.2, 105.2, 108.5, 110.9, 113.9, 114.3]}, {"atom": "Si11", "bonds_angstrom": {"O188": 1.853, "Si6": 2.322, "Si22": 2.339, "Si12": 2.357}, "bond_angles_degrees": [93.4, 108.3, 108.5, 111.7, 116.1, 117.7]}, {"atom": "O188", "bonds_angstrom": {"H232": 0.991, "Si143": 1.725, "Si11": 1.853}, "bond_angles_degrees": [105.7, 108.8, 140.0]}]}, "near_atoms_in_HSE06_angstrom": {"start": {"H232": [-0.81, -0.48, 1.32], "O188": [0.74, -1.11, -0.55], "Si11": [0.16, -1.64, 0.85], "Si6": [-1.67, 0.78, 0.95], "O219": [-2.43, 0.36, -0.44], "O231": [0.33, 2.33, -0.93], "Si5": [-0.12, 2.49, 0.66], "Si143": [0.92, -1.25, -2.17], "O172": [-0.5, -1.17, -2.85], "O212": [1.9, -0.06, -2.66], "Si22": [1.55, -1.42, 2.69], "Si145": [-0.51, 2.78, -2.26], "O218": [-2.03, 2.26, -2.17], "Si12": [-1.45, -3.33, 0.88], "Si135": [-3.17, 1.5, -1.35], "O216": [3.6, 0.75, -0.84], "O199": [1.66, -2.66, -2.44], "Si15": [-2.87, 0.57, 2.89], "O200": [-2.45, -3.13, -0.4], "Si152": [3.47, 0.0, -2.27], "O164": [0.17, 2.22, -3.61], "O173": [-3.94, 2.46, -0.3], "Si36": [0.08, -1.39, 4.56], "Si26": [-1.27, 0.55, 4.6], "Si146": [3.23, -2.93, -2.15]}, "top, those over 0.1 Å from the start": {"H232": [0.0, 0.0, 0.0], "O188": [0.74, -0.98, -0.52], "Si11": [-0.06, -1.46, 0.94], "Si6": [-1.49, 0.53, 0.86], "O199": [1.65, -2.64, -2.34], "Si15": [-2.72, 0.49, 2.84]}, "end, those over 0.1 Å from the start": {"H232": [0.73, 0.3, -0.64], "O188": [0.72, -0.69, -0.62], "Si11": [-0.12, -1.26, 0.93], "Si6": [-1.56, 0.56, 0.98], "O231": [0.33, 2.15, -0.85], "Si5": [-0.18, 2.45, 0.75], "Si143": [0.95, -1.19, -2.26], "O212": [1.97, -0.07, -2.78], "Si22": [1.48, -1.35, 2.64], "Si12": [-1.4, -3.23, 0.82], "O199": [1.63, -2.62, -2.23]}}, "other_routes_in_r²SCAN": ["Its top lies 0.11 eV over the given one's."], "run_times": ["r²SCAN relaxation in our DFT code (231 atoms): 48 s on 16 vCPUs (AMD EPYC).", "r²SCAN single point with a search for lower states in our DFT code, 4 runs (231 to 232 atoms): 91 to 198 s each on 16 vCPUs (AMD EPYC, Intel Xeon).", "sketches of the reaction's routes from a model of springs: 5 s on 2 vCPUs (AMD EPYC).", "searches for saddles and their ends with a learned potential, and not DFT (232 atoms): 24 s on one shared H100.", "r²SCAN single point in our DFT code, 3 runs (232 atoms): 33 to 104 s each on 16 vCPUs (AMD EPYC, Intel Xeon).", "r²SCAN relaxation of a reaction's end in our DFT code, 6 runs (232 atoms): 78 to 263 s each on 16 vCPUs (AMD EPYC, Intel Xeon).", "r²SCAN elastic band in our DFT code, 2 runs (232 atoms): 673 to 824 s each on 16 vCPUs (AMD EPYC, Intel Xeon).", "HSE06 relaxation in our DFT code (231 atoms): 241 s on 16 vCPUs (AMD EPYC).", "HSE06 single point with a search for lower states in our DFT code (231 atoms): 36 s on one H100.", "HSE06 relaxation of a reaction's end in our DFT code, 2 runs (232 atoms): 271 to 480 s each on 16 vCPUs (AMD EPYC, Intel Xeon).", "HSE06 elastic band in our DFT code (232 atoms): 1,393 s on 32 vCPUs (Intel Xeon).", "HSE06 single point with a search for lower states in our DFT code, 3 runs (232 atoms): 448 to 651 s each on 32 vCPUs (AMD EPYC).", "HISS single point with a search for lower states in our DFT code, 3 runs (232 atoms): 534 to 669 s each on 32 vCPUs (AMD EPYC).", "HISS single point with a search for lower states in our DFT code (231 atoms): 59 s on one H100.", "r²SCAN displacements of hydrogen in our DFT code, 3 runs (232 atoms): 166 to 182 s each on 16 vCPUs (AMD EPYC, Intel Xeon)."]}